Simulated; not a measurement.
{"formula": "SnAsI5", "space_group": "P-1", "property": "orbital make-up of the electronic states", "method": {"name": "r²SCAN+rVV10, with Löwdin's projections of the states", "program": "our DFT code", "known_error": "In our tests on 61 crystals, our DFT code and VASP agreed within 0.05 eV on a centre and 1 point on a share nine times in ten, but another choice of orbitals often changes a share by 10 to 60% of itself, and typically moves a centre by 0.1 eV, or by 0.3 for an early metal's d and 0.7 for a metal's p."}, "notes": ["Our DFT code projects the states on free atoms' orbitals, made orthogonal by Löwdin's method, and our own script averages over energy, so counts and shares are approximate.", "A shell's centre is the mean energy of the middle 80% of its filled states, over all its element's atoms, and its marks are the means around their 10% and 90% points. Its count includes its share of the bonds, so a formally empty shell has one too.", "Energies are from the valence-band top, and states are counted down to −17 eV. A shell may have gaps between its marks, so its centre is a mean and needn't be a level. Weight in a distant band can pull a mark far out, and the centre too.", "The shares of the highest filled and the lowest empty state are means over any states that are degenerate with them. Those within 0.3 eV can differ, since a flatter band nearby can outweigh that state.", "The rest of the states lies in shells that aren't named, such as most elements' outer s, or in no orbital, as between the atoms.", "These states are calculated without spin–orbit coupling, which would split I 5p and Sn 5p.", "The remaining notes are on the crystal's structure and ground state.", "The gap of a halide in r²SCAN+rVV10 is typically 25 to 35% too narrow, by our tests."], "caution": "The crystal's structure or ground state is in some doubt; see the notes after the results.", "values": {"filled_shells": {"Sn 5s": {"electrons_per_atom": 1.9, "centre_eV": -5.35, "lower_mark_eV": -7.8, "upper_mark_eV": -0.4}, "Sn 5p": {"electrons_per_atom": 1.7, "centre_eV": null, "lower_mark_eV": null, "upper_mark_eV": -1.2}, "As 4s": {"electrons_per_atom": 1.9, "centre_eV": -11.09, "lower_mark_eV": -14.4, "upper_mark_eV": -3.9}, "As 4p": {"electrons_per_atom": 2.8, "centre_eV": null, "lower_mark_eV": null, "upper_mark_eV": -2.6}, "I 5p": {"electrons_per_atom": 5.1, "centre_eV": -2.22, "lower_mark_eV": -4.6, "upper_mark_eV": -0.9}}, "shares_within_0.3_eV_of_the_valence_band_top_percent": {"I 5p": 74, "Sn 5s": 18, "Sn 5p": 5, "As 4p": 1, "the rest": 1}, "shares_within_0.3_eV_of_the_conduction_band_bottom_percent": {"As 4p": 49, "I 5p": 41, "As 4s": 2, "Sn 5p": 1, "the rest": 7}, "shares_of_the_highest_filled_state_percent": {"I 5p": 72, "Sn 5s": 19, "Sn 5p": 7, "the rest": 1}, "shares_of_the_lowest_empty_state_percent": {"As 4p": 52, "I 5p": 39, "As 4s": 2, "the rest": 7}}, "structure": {"cell": {"a": 4.351, "b": 7.365, "c": 17.929, "alpha": 87.19, "beta": 90.5, "gamma": 71.78}, "sites": [["Sn", "2i", 0.2889, 0.4206, 0.1144], ["As", "2i", 0.1525, 0.4921, 0.618], ["I", "2i", 0.3194, 0.3004, 0.7448], ["I", "2i", 0.1044, 0.7482, 0.4475], ["I", "2i", 0.0502, 0.8756, 0.8465], ["I", "2i", 0.3665, 0.2751, 0.9629], ["I", "2i", 0.3801, 0.243, 0.3448]], "relaxed_in": "r²SCAN+rVV10", "starting_structure": "a calculated one from the Alexandria database"}, "ground_state": {"method": "r²SCAN+rVV10", "program": "our DFT code", "energy_above_hull_meV_per_atom": 10, "magnetic_order": "none"}, "notes_on_the_results": {"notes": ["Part of Sn 5p lies far down, among the s bands, which pull its lower mark down to −11.3 eV, and can pull its centre too, which comes out at −3.45 eV, so neither is given as a value.", "Part of As 4p lies far down, among the s bands, which pull its lower mark down to −10.4 eV, and can pull its centre too, which comes out at −4.65 eV, so neither is given as a value.", "The remaining notes are on the crystal's structure and ground state.", "The crystal's relaxation moved far from the starting structure."]}, "run_times": {"this_property": ["Our DFT code, r²SCAN+rVV10 single point with density of states (14 atoms, 72 k-points, 416-point k-mesh for the density of states): 93 s on 16 vCPUs (Intel Xeon)."]}}